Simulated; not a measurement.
{"formula": "MgGe2O5", "space_group": "P-1", "property": "point defect", "of": {"defect": "interstitial Mg"}, "method": {"name": "HSE06 supercell at one k-point, with the atoms held where r²SCAN left them after a search in PBEsol, and corrected for its size", "program": "VASP 6.6.1, with our DFT code for the band gap and the permittivities, and pydefect 0.10.1 for the correction"}, "notes": ["Charges from +2 to 0 were calculated, in a supercell of 80 atoms whose images lie 9.6 Å apart. There, at one mean-value k-point, away from Γ, VASP relaxed seven defect structures with PBEsol, and then, with r²SCAN, the best at each charge that the defect held. A relaxation stops, often at its first step in the second functional, once it is predicted to gain under 4 meV more in the first or 8 meV in the second, and that gain is counted. One that runs out of steps may have up to 50 meV left. The size correction (after Kumagai and Oba) uses a static permittivity of 10.5 to 12.9 by axis.", "Only its likeliest places were calculated, so a lower one may have been missed. Only the nearest neighbours are listed, so longer bonds may be left out.", "The remaining notes are on the crystal's structure and ground state.", "The gap in r²SCAN is typically 20 to 30% too narrow, by our tests."], "caution": "Some of these results are doubtful; see the notes after them.", "structure": {"cell": {"a": 5.081, "b": 5.491, "c": 6.727, "alpha": 105.87, "beta": 97.64, "gamma": 111.55}, "sites": [["Mg", "2i", 0.3628, 0.7321, 0.2604], ["Ge", "1a", 0, 0, 0], ["Ge", "1b", 0, 0, 0.5], ["Ge", "2i", 0.3083, 0.678, 0.7593], ["O", "2i", 0.0087, 0.356, 0.1507], ["O", "2i", 0.1215, 0.9542, 0.2504], ["O", "2i", 0.2847, 0.8559, 0.5776], ["O", "2i", 0.3122, 0.359, 0.6218], ["O", "2i", 0.408, 0.1965, 0.0045]], "relaxed_in": "r²SCAN", "starting_structure": "a guess, made by putting other elements into another crystal's structure, and relaxing or resizing it with learned potentials"}, "values": {"host_band_gap_eV": 4.66, "stable_charges": [2, 0], "further_charges_may_be_stable": true, "transition_levels": [{"charges": "+2/0", "above_valence_band_eV": 4.02, "below_conduction_band_eV": 0.64}]}, "ground_state": {"method": "r²SCAN", "program": "our DFT code", "energy_above_hull_meV_per_atom": 33, "magnetic_order": "none"}, "notes_on_the_results": {"notes": ["VASP then ran HSE06 on four of the defect's structures and on the perfect cell, with the atoms held. Those are the states that were stable in r²SCAN or might become so, and the hybrid hasn't tested any other charge. The valence-band top is the perfect cell's highest level, moved by r²SCAN's step from its k-point to the true top, and the gap of 4.7 eV is HSE06's by our DFT code.", "As the Fermi level rises through the gap, the defect's charge goes from +2 to 0. (+2/0) lies 4.02 eV above the valence-band top and 0.64 eV below the conduction-band bottom. It takes more than one electron at once (negative U), and there the charge +1 lies 0.51 eV higher by a hydrogen-like estimate. No negative state was found to be stable in the gap.", "Counting from the valence-band top, the study from r²SCAN's energies, in the same gap, has (+2/0) at 4.04 eV.", "At a charge of +2, it has 6 O at 1.94 to 2.07 Å. At a charge of 0, it has 5 O at 1.85 to 2.26 Å.", "No run was made at a negative charge, since the search stops where PBEsol shows no level of the defect's own for more electrons, so such a state isn't ruled out.", "HSE06 often makes so wide a gap too narrow, by a few tenths of an eV or, in the widest, by over 2 eV, so levels may lie further from one edge or both than is given, and one just inside the true gap may be missed.", "The remaining notes are on the crystal's structure and ground state.", "Learned potentials relaxed some other structures of this formula and put them higher, and DFT didn't calculate them, so one may still be lower."], "on_the_method": {"known_error": "This sort of defect wasn't checked systematically, but donors' levels deeper than 0.1 eV were 0.3 eV from measured ones on average, and anion vacancies' 0.5 eV."}}, "run_times": {"this_property": ["Our DFT code, r²SCAN single point (16 atoms, 60 k-points): 7 s on 4 vCPUs (AMD EPYC).", "Our DFT code, HSE06 single point with band energies (16 atoms, 48 k-points, bands at 1 k-point): 63 s on 16 vCPUs (AMD EPYC).", "Our DFT code, r²SCAN single point with band energies (16 atoms, 120 k-points, bands at 4 k-points): 7 s on 16 vCPUs (AMD EPYC).", "Our DFT code, r²SCAN DFPT Γ-point phonons, permittivity and Born charges with their ground state (16 atoms, 60 k-points, further k-points of its own for the field's response): 37 s on 16 vCPUs (AMD EPYC).", "pydefect, finite-size charge corrections, 15 runs: 2 to 5 s each on 4 vCPUs (AMD EPYC), summing to 42 s.", "Its runs, timed or not, include those on the perfect crystal, and the semilocal search for the defect's structures."]}}